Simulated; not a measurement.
{"formula": "Ti3VIr6", "space_group": "P2_1/m", "property": "Bader charges", "method": {"name": "r²SCAN, with Bader's analysis of the density", "program": "our DFT code", "known_error": "In our tests on over 100 crystals, our DFT code's and VASP's mean charges of an element differed by 0.01 e in the median, and by about 0.3 e at most, in perchlorates, where our DFT code's match a calculation with all the electrons."}, "notes": ["Sites are numbered by element in the order of the structure's list, and are given only where an element's atoms differ by 0.05 e or more.", "A Bader charge is not an oxidation state: in a salt it's usually smaller, and in an alloy it also counts how the atoms share the space.", "Our own script averages the atoms' charges, and gives any maximum of the density on a bond between two like atoms of a non-metal or metalloid to those atoms.", "Electrons between the atoms, as in an electride, count as an atom's unless the density has a maximum there.", "The values leave out spin–orbit coupling.", "The remaining notes are on the crystal's structure and ground state.", "r²SCAN can give a metal moments that are too large, or that the real one lacks, and can choose the wrong order."], "caution": "The crystal's structure or ground state is in some doubt; see the notes after the results.", "values": {"mean_charges_e": {"Ti": 1.56, "V": 1.23, "Ir": -0.99}, "charges_of_unlike_sites_e": {"Ti1": 1.54, "Ti2": 1.59, "Ti3": 1.57, "Ir1": -1.1, "Ir2": -1.22, "Ir3": -0.55, "Ir4": -0.95, "Ir5": -0.82, "Ir6": -1.29}, "mean_basin_volumes_Å3": {"Ti": 8.7, "V": 9.1, "Ir": 18.3}}, "structure": {"cell": {"a": 7.438, "b": 4.397, "c": 9.56, "beta": 111.62}, "sites": [["Ti", "2e", 0.0722, 0.25, 0.2125], ["Ti", "2e", 0.3055, 0.25, 0.025], ["Ti", "2e", 0.6554, 0.25, 0.6327], ["V", "2e", 0.8876, 0.25, 0.433], ["Ir", "2e", 0.0799, 0.25, 0.716], ["Ir", "2e", 0.2716, 0.25, 0.5057], ["Ir", "2e", 0.4844, 0.25, 0.8276], ["Ir", "2e", 0.5165, 0.25, 0.3344], ["Ir", "2e", 0.7044, 0.25, 0.1349], ["Ir", "2e", 0.8808, 0.25, 0.9195]], "relaxed_in": "r²SCAN", "starting_structure": "a calculated one from the Alexandria database"}, "ground_state": {"method": "r²SCAN", "program": "our DFT code", "energy_above_hull_meV_per_atom": 78, "magnetic_order": "antiferromagnetic", "kind_of_order_is_decided_in_this_method": false}, "notes_on_the_results": {"notes": ["The remaining notes are on the crystal's structure and ground state.", "The magnetic order is undecided, since the lowest states are too close to rank with confidence."]}, "run_times": {"this_property": ["Our DFT code, r²SCAN single point with Bader charges (40 atoms, 168 k-points, spin-polarised): 12 min on 16 vCPUs (Intel Xeon)."]}}